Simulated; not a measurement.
{"formula": "Sr2ZnTeO6", "space_group": "C2/m", "property": "quasiparticle band gap", "method": {"name": "G₀W₀ from r²SCAN, without phonons or spin–orbit coupling, but for the values that name the coupling", "program": "dft", "known_error": "In our tests on 25 oxides such as SnO₂, CaO and LaAlO₃, G₀W₀ from r²SCAN missed 12 measured band gaps by 0.4 eV on average, either way, and lay 0.3 above 13 edges of absorption."}, "notes": ["For the gap with spin–orbit coupling, each band edge is moved as the coupling moves it in r²SCAN.", "Excitons absorb light below this gap: by some tens of meV in a covalent semiconductor, by up to several tenths of an eV in an oxide, and by 1 to 4 eV where molecular ions or separate groups, such as NO₂⁻ or VO₄³⁻, hold them.", "The DFT code gives the quasiparticle levels, and our own scripts extrapolate them in plane waves and k-points and interpolate them onto a denser mesh of k-points.", "Coordinates of k are in the reciprocal axes of the conventional cell."], "caution": "Some of these results are doubtful; see the notes after them.", "values": {"band_gap_eV": 4.11, "gap_type": "direct, or nearly so", "valence_top_at": "Γ", "conduction_bottom_at": "Γ", "least_direct_gap_eV": 4.11, "numerical_error_eV": 0.07, "quasiparticle_weight_at_valence_top": 0.78, "quasiparticle_weight_at_conduction_bottom": 0.83, "gap_between_the_same_states_in_r²SCAN_eV": 2.42, "gap_between_the_same_states_with_bare_exchange_eV": 11.6, "band_gap_with_spin_orbit_eV": 4.11, "least_direct_gap_with_spin_orbit_eV": 4.11}, "measured": ["Measured: band gap 4.14 eV (powder, 298 K, diffuse reflectance)."], "structure": {"cell": {"a": 9.711, "b": 5.612, "c": 5.671, "beta": 125.55}, "sites": [["Sr", "4i", 0.2501, 0, 0.7473], ["Zn", "2a", 0, 0, 0], ["Te", "2d", 0, 0.5, 0.5], ["O", "4i", 0.2598, 0, 0.2032], ["O", "8j", 0.03, 0.2588, 0.292]], "relaxed_in": "r²SCAN", "starting_structure": "a calculated one from the Open Quantum Materials Database"}, "ground_state": {"method": "r²SCAN", "program": "dft", "energy_above_hull_meV_per_atom": 6, "band_gap_eV": 2.42, "band_gap_with_spin_orbit_eV": 2.42, "magnetic_order": "none"}, "notes_on_the_results": {"notes": ["Other k-points, in another valley or along a flat band, lie so near an edge in energy that whether the gap is direct is too close to tell. Taken at face value, the valence band is about as high at the zone-boundary point k = (0.5, 0.5, −0.5) as at Γ.", "On 48 k-points, with the screening and the empty bands cut off at 100 eV, G₀W₀'s gap is an unconverged 3.90 eV. Extrapolating the mesh, from 16 and 48 points, changes that by −0.01 eV. Extrapolating the basis, by runs with harder PAW files and cutoffs of up to 260 eV on a coarser mesh, and by a remainder that is fitted to higher cutoffs in small cells, changes it by +0.21 eV. The numerical error is about ±0.07 eV, mostly from the basis.", "Spin–orbit coupling changes r²SCAN's gap by under 0.02 eV."]}, "run_times": {"this_property": ["G₀W₀@r²SCAN quasiparticle energies with their ground state, 6 runs (10 atoms): from 7 s (4 k-points, 327 bands, 100 eV screening cutoff) to 47 s (4 k-points, 1,243 bands, 260 eV screening cutoff) on 4 vCPUs (AMD EPYC), summing to 2.0 min.", "r²SCAN single point with band energies (10 atoms, 4×4×4 k-mesh, bands at 13 k-points): 7 s on 4 vCPUs (AMD EPYC).", "r²SCAN+SOC single point with band energies (10 atoms, 4×4×4 k-mesh, with a search for the band edges over many further k-points): 10 s on 16 vCPUs (AMD EPYC).", "Together these used 11 vCPU-minutes."]}}